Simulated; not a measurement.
{"material": "amorphous SiO₂/largely crystalline HfO₂ with an oxide layer of 75% In and 25% Lu", "family": "dipole layers between amorphous silica and largely crystalline hafnia", "design": {"dopant": "In", "codopant": "Lu", "share": 25}, "added_cations_1e14_per_cm2": {"In": 5.44, "Lu": 1.81}, "method": "Learned potentials made this structure. NEP89 quenched the two films, and PET-MAD relaxed them, and then, with every mass set to 25 u, melted the middle of the stack at 5000 K, held it at 3200 K for 4.5 ps, cooled it to 1400 K in 9 ps and then to 100 K, and relaxed it. r²SCAN at 500 eV (PAW, Γ point, dipole correction) then relaxed it for up to 12 steps, towards 0.12 eV/Å. Atoms tagged 0 stayed where the potentials put them, and those tagged 2 moved as one body. The undoped stacks' and crystalline oxides' values were calculated beforehand in the DFT code, with the same PAW files. A threshold shift is the vacuum step of a blank, which is the same stack with a layer of HfO₂, less this stack's.", "check_against_measurements": "This method missed its check: for six elements, differences between mean shifts were 0.32 V off, where 0.25 was allowed and predicting no change gives 0.44. That supports a large change's direction, and not its size. The other quantities are unchecked. No measured shift was compared for In. No measured shift was compared for Lu.", "limits": "There is no silicon channel, gate metal or fixed charge, and the layer was put at the interface by hand. The potentials have no explicit long-range electrostatics. PET-MAD's energies favour large dipoles more than r²SCAN's do, so it probably exaggerates differences between layers. The slab's free faces can set its gap. The melt's height is fixed by an assumed volume for each oxide, which the added thickness mostly repeats.", "note": "This is one small glass. Its step scatters from glass to glass by 0.6 to 1.2 V, depending on the layer, so only the mean of many is a prediction. A state's shares are as the DFT code divides it among the atoms, and another division would give other shares.", "zero_of_the_shifts": "The blank only adds HfO₂ to HfO₂, which should shift nothing, yet its vacuum step lies 0.26 ± 0.05 V from that of the stack with no layer, for an unknown cause. So the zero of these shifts is unsure by about that much, and those from the blank were mostly more negative than the measured ones. This layer's mean shift is negative from the blank and positive from the stack with no layer, so the calculation doesn't show which way it moves a threshold.", "threshold_shift_of_all_cells_V": {"mean": -0.205, "standard_error": 0.072, "cells": 127, "mean_from_the_stack_with_no_layer": 0.057}, "r2SCAN": {"vacuum_step_hafnia_less_silica_eV": -1.178, "slab_gap_eV": 3.217, "highest_filled_state_shares": {"O": 0.9, "Si": 0.01, "Hf": 0.0, "In": 0.02, "Lu": 0.07}, "lowest_empty_state_shares": {"O": 0.56, "Si": 0.04, "Hf": 0.06, "In": 0.32, "Lu": 0.02}, "threshold_shift_V": -0.524, "largest_force_left_eV_per_angstrom": 0.054, "dopants": {"In": {"effective_coordination_number": 4.84, "oxygen_bond_angstrom": 2.141, "share_of_its_oxygens_on_Si": 0.32, "share_of_its_oxygens_on_Hf": 0.64}, "Lu": {"effective_coordination_number": 4.73, "oxygen_bond_angstrom": 2.159, "share_of_its_oxygens_on_Si": 0.5, "share_of_its_oxygens_on_Hf": 0.6}}, "Si_O_Si_bridges": 43, "oxygens_on_one_Si": 10, "O_O_bonds": 0}, "structure_from_the_learned_potentials": {"cell_angstrom": [10.5, 10.5, 29.0], "elements": "O O O O O Si Si Si Si O Si Si O O O O O O O O Si Si O O Si Si O O O O Si O O Si Si O O Si O O Si Si Si Si O Si O O O O O O Si Si O O O Si O O O O O Si O O O O O Si O O Hf O Hf Hf Hf Hf O O O O O O O O O O O Hf O O O O O O O O O O O O O O Hf Hf Hf O O O O O Hf Hf Hf O O O O O Hf Hf Hf Hf Hf Hf O Hf O Hf Hf O O O O O Hf Hf O O Hf O O O O In O O In O Lu In In O O O In O O O Lu O In O", "tags": "01101001111001001110010101100011110000111111101110000111000000000011100122111121112121122122212112121221121221212121121212212222112211112122211211111111111111111111", "positions_angstrom": [[1.5, 6.109, 8.665], [10.12, 1.482, 12.6], [10.306, 8.387, 16.281], [9.453, 1.032, 5.338], [8.795, 6.96, 13.985], [4.208, 8.184, 6.343], [9.647, 2.476, 6.133], [8.845, 5.311, 13.826], [1.762, 9.015, 11.052], [3.268, 9.558, 10.523], [7.205, 3.907, 9.595], [3.072, 6.487, 8.532], [7.533, 4.379, 8.034], [9.726, 5.067, 12.493], [8.498, 3.562, 5.72], [2.8, 2.696, 7.657], [2.173, 1.743, 9.886], [0.771, 3.939, 10.658], [4.856, 3.668, 14.222], [9.347, 2.106, 7.696], [7.524, 4.675, 6.448], [9.934, 4.826, 10.9], [7.769, 8.031, 7.777], [4.556, 5.712, 12.277], [6.704, 9.218, 7.807], [0.297, 7.071, 9.023], [7.397, 4.527, 13.847], [3.265, 4.152, 5.573], [8.193, 6.123, 6.064], [9.105, 8.671, 5.537], [2.167, 3.074, 10.864], [5.8, 8.485, 13.171], [9.498, 0.751, 9.776], [9.703, 0.496, 11.352], [9.963, 10.041, 5.85], [0.976, 9.902, 5.33], [5.645, 8.907, 6.622], [2.952, 1.328, 8.522], [8.049, 0.325, 11.692], [2.284, 2.522, 12.343], [6.393, 3.225, 13.969], [4.479, 5.234, 10.759], [10.466, 0.702, 14.011], [6.772, 1.356, 11.337], [9.921, 6.276, 10.133], [2.338, 2.895, 6.101], [0.52, 10.031, 11.421], [3.808, 6.531, 9.979], [5.951, 4.78, 10.15], [3.351, 7.867, 7.696], [0.69, 3.065, 5.968], [9.98, 10.101, 7.472], [4.397, 5.188, 6.211], [4.72, 10.135, 9.944], [5.8, 9.146, 9.208], [6.922, 2.308, 10.001], [5.934, 4.643, 6.008], [2.359, 10.478, 5.945], [3.961, 5.355, 7.779], [3.424, 9.337, 5.523], [2.252, 0.192, 7.577], [2.692, 1.472, 5.35], [4.458, 0.77, 8.786], [8.807, 7.499, 6.67], [10.143, 7.243, 7.533], [4.354, 6.725, 5.596], [1.048, 8.308, 9.753], [8.59, 4.107, 10.4], [5.476, 0.397, 11.17], [9.003, 0.622, 8.253], [7.481, 0.161, 7.824], [2.045, 8.197, 12.452], [3.961, 5.079, 23.241], [5.111, 3.328, 23.666], [7.817, 8.287, 19.482], [5.009, 7.616, 17.224], [1.012, 4.867, 16.063], [0.237, 7.845, 18.232], [10.361, 3.338, 23.67], [9.35, 9.28, 18.608], [5.547, 5.448, 17.32], [6.508, 3.091, 20.068], [2.669, 3.336, 23.617], [4.125, 1.114, 15.522], [5.432, 5.079, 21.852], [0.209, 5.918, 17.648], [4.384, 6.887, 15.388], [5.43, 8.581, 21.85], [10.358, 10.337, 23.665], [5.94, 0.648, 16.415], [7.916, 10.335, 23.615], [7.958, 8.585, 21.658], [5.432, 1.582, 21.847], [5.667, 1.556, 18.215], [2.666, 10.332, 23.612], [6.584, 6.659, 20.037], [9.265, 6.774, 19.417], [2.71, 1.588, 21.657], [1.259, 3.785, 19.807], [2.708, 8.586, 21.653], [2.041, 8.867, 17.846], [5.108, 10.331, 23.662], [5.106, 6.829, 23.665], [7.987, 4.311, 18.208], [6.203, 4.933, 19.106], [1.296, 10.337, 22.139], [0.845, 1.624, 19.028], [7.959, 5.083, 21.66], [10.357, 6.834, 23.666], [4.586, 9.585, 16.938], [7.914, 6.838, 23.616], [6.773, 2.369, 15.32], [6.55, 3.332, 22.14], [7.667, 1.559, 19.417], [1.3, 3.338, 22.142], [4.211, 10.354, 19.894], [4.294, 4.065, 19.486], [7.961, 1.587, 21.659], [9.491, 2.416, 19.517], [7.918, 3.335, 23.617], [2.711, 5.291, 19.348], [3.959, 8.58, 23.238], [9.209, 8.584, 23.243], [4.32, 1.81, 19.635], [6.546, 6.831, 22.141], [9.212, 5.084, 23.244], [2.665, 6.836, 23.608], [3.964, 1.581, 23.241], [1.555, 7.001, 19.897], [9.802, 4.662, 19.0], [6.547, 10.333, 22.14], [0.181, 8.586, 21.853], [2.66, 5.215, 17.391], [7.071, 10.254, 20.008], [0.596, 0.672, 17.345], [0.007, 3.482, 17.403], [9.213, 1.586, 23.244], [2.981, 8.875, 19.626], [0.182, 1.59, 21.854], [2.71, 5.081, 21.656], [1.295, 6.835, 22.137], [2.421, 3.644, 15.376], [9.571, 1.376, 15.174], [0.18, 5.085, 21.851], [1.471, 6.336, 14.801], [4.148, 4.829, 15.85], [1.524, 0.578, 14.512], [3.46, 3.985, 10.494], [0.353, 7.888, 14.246], [4.024, 7.192, 18.963], [4.085, 7.404, 13.308], [2.558, 0.158, 16.658], [7.612, 8.802, 13.855], [2.802, 1.751, 18.387], [6.806, 8.09, 17.785], [7.333, 9.9, 15.591], [9.266, 10.185, 16.602], [6.516, 2.305, 12.638], [9.768, 9.647, 13.842], [7.991, 1.189, 17.44], [8.703, 2.968, 16.322], [9.622, 4.618, 15.091], [3.099, 2.192, 14.09], [1.358, 10.392, 20.03]]}, "structure_after_r2SCAN": {"cell_angstrom": [10.5, 10.5, 29.0], "elements": "O O O O O Si Si Si Si O Si Si O O O O O O O O Si Si O O Si Si O O O O Si O O Si Si O O Si O O Si Si Si Si O Si O O O O O O Si Si O O O Si O O O O O Si O O O O O Si O O Hf O Hf Hf Hf Hf O O O O O O O O O O O Hf O O O O O O O O O O O O O O Hf Hf Hf O O O O O Hf Hf Hf O O O O O Hf Hf Hf Hf Hf Hf O Hf O Hf Hf O O O O O Hf Hf O O Hf O O O O In O O In O Lu In In O O O In O O O Lu O In O", "tags": "01101001111001001110010101100011110000111111101110000111000000000011100122111121112121122122212112121221121221212121121212212222112211112122211211111111111111111111", "positions_angstrom": [[1.5, 6.109, 8.665], [10.167, 1.607, 12.427], [10.354, 8.494, 16.043], [9.453, 1.032, 5.338], [8.837, 7.115, 13.717], [4.208, 8.184, 6.343], [9.647, 2.476, 6.133], [8.886, 5.467, 13.676], [1.773, 9.064, 10.976], [3.302, 9.57, 10.506], [7.205, 3.904, 9.575], [3.072, 6.487, 8.532], [7.533, 4.379, 8.034], [9.829, 5.097, 12.419], [8.498, 3.562, 5.72], [2.8, 2.696, 7.657], [2.178, 1.741, 9.887], [0.74, 3.97, 10.473], [4.915, 3.781, 14.034], [9.347, 2.106, 7.696], [7.524, 4.675, 6.448], [9.934, 4.856, 10.827], [7.769, 8.031, 7.777], [4.578, 5.713, 12.22], [6.704, 9.218, 7.807], [0.308, 7.09, 9.003], [7.44, 4.677, 13.657], [3.265, 4.152, 5.573], [8.193, 6.123, 6.064], [9.105, 8.671, 5.537], [2.128, 3.139, 10.771], [5.875, 8.558, 12.856], [9.469, 0.766, 9.761], [9.717, 0.517, 11.315], [9.963, 10.041, 5.85], [0.976, 9.902, 5.33], [5.645, 8.907, 6.622], [2.952, 1.328, 8.522], [8.058, 0.313, 11.688], [2.184, 2.739, 12.296], [6.459, 3.369, 13.815], [4.478, 5.23, 10.71], [10.54, 0.853, 13.85], [6.804, 1.382, 11.285], [9.902, 6.322, 10.094], [2.338, 2.895, 6.101], [0.538, 10.07, 11.337], [3.819, 6.559, 9.968], [5.935, 4.759, 10.105], [3.351, 7.867, 7.696], [0.69, 3.065, 5.968], [9.98, 10.101, 7.472], [4.397, 5.188, 6.211], [4.749, 10.149, 9.938], [5.819, 9.148, 9.215], [6.966, 2.292, 9.926], [5.934, 4.643, 6.008], [2.359, 10.478, 5.945], [3.961, 5.355, 7.779], [3.424, 9.337, 5.523], [2.252, 0.192, 7.577], [2.692, 1.472, 5.35], [4.458, 0.77, 8.786], [8.807, 7.499, 6.67], [10.143, 7.243, 7.533], [4.354, 6.725, 5.596], [1.073, 8.339, 9.69], [8.56, 4.148, 10.405], [5.489, 0.449, 11.148], [9.003, 0.622, 8.253], [7.481, 0.161, 7.824], [2.031, 8.253, 12.37], [4.033, 5.271, 22.949], [5.183, 3.52, 23.374], [7.889, 8.466, 19.2], [5.101, 7.775, 16.975], [1.086, 4.989, 15.856], [0.311, 7.986, 17.984], [10.433, 3.529, 23.378], [9.432, 9.432, 18.355], [5.642, 5.614, 17.047], [6.567, 3.284, 19.794], [2.741, 3.527, 23.325], [4.224, 1.19, 15.259], [5.504, 5.271, 21.56], [0.329, 6.036, 17.467], [4.465, 7.076, 15.143], [5.503, 8.772, 21.558], [10.43, 10.528, 23.373], [6.014, 0.778, 16.2], [7.988, 10.527, 23.324], [8.03, 8.776, 21.366], [5.504, 1.774, 21.555], [5.732, 1.738, 17.97], [2.738, 10.524, 23.321], [6.646, 6.848, 19.746], [9.332, 6.934, 19.165], [2.782, 1.779, 21.366], [1.337, 3.968, 19.549], [2.781, 8.778, 21.361], [2.108, 9.015, 17.569], [5.18, 10.523, 23.37], [5.178, 7.021, 23.373], [8.064, 4.468, 17.966], [6.273, 5.11, 18.837], [1.369, 10.529, 21.848], [0.897, 1.814, 18.714], [8.031, 5.275, 21.368], [10.429, 7.025, 23.374], [4.656, 9.739, 16.759], [7.986, 7.03, 23.324], [6.839, 2.543, 15.17], [6.622, 3.523, 21.848], [7.716, 1.74, 19.157], [1.372, 3.53, 21.85], [4.284, 10.554, 19.644], [4.356, 4.264, 19.199], [8.033, 1.778, 21.367], [9.549, 2.588, 19.264], [7.99, 3.527, 23.325], [2.777, 5.492, 19.072], [4.031, 8.772, 22.946], [9.281, 8.776, 22.952], [4.361, 2.006, 19.364], [6.618, 7.023, 21.849], [9.284, 5.275, 22.952], [2.737, 7.028, 23.317], [4.036, 1.773, 22.949], [1.631, 7.204, 19.634], [9.87, 4.826, 18.797], [6.62, 10.524, 21.848], [0.253, 8.778, 21.562], [2.753, 5.427, 17.12], [7.134, 10.428, 19.72], [0.643, 0.802, 17.084], [0.105, 3.595, 17.197], [9.285, 1.778, 22.953], [3.064, 9.078, 19.344], [0.254, 1.782, 21.562], [2.782, 5.273, 21.364], [1.367, 7.027, 21.845], [2.495, 3.75, 15.213], [9.652, 1.568, 14.978], [0.252, 5.277, 21.56], [1.523, 6.439, 14.59], [4.203, 5.016, 15.594], [1.6, 0.678, 14.311], [3.443, 4.012, 10.392], [0.408, 8.006, 14.043], [4.101, 7.368, 18.706], [4.136, 7.522, 13.079], [2.613, 0.294, 16.409], [7.667, 8.993, 13.556], [2.865, 1.931, 18.094], [6.907, 8.274, 17.483], [7.382, 10.065, 15.302], [9.317, 10.311, 16.349], [6.598, 2.387, 12.533], [9.826, 9.81, 13.672], [8.053, 1.303, 17.206], [8.761, 3.14, 16.156], [9.623, 4.836, 14.989], [3.189, 2.329, 13.918], [1.441, 10.576, 19.739]]}, "run_times": ["melt and quench of 2 cells with the learned potential PET-MAD, 64 runs (164 atoms): 2,206 to 5,253 s each on 4 vCPUs (AMD EPYC, Intel Xeon).", "r²SCAN relaxation, 128 runs (164 atoms): 121 to 874 s each on 16 vCPUs (AMD EPYC, Intel Xeon).", "HSE06 single point, 4 runs (164 atoms): 380 to 559 s each on 16 vCPUs (AMD EPYC)."]}